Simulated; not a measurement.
{"series": "A molecule breaks one of a surface atom's bonds (the etchant: H₂O; the proton's relay: none; the atom's end groups: Br₃; the atom's bonds to the solid: 1; the earlier steps: 2 × Br₂; the kind of bond: one to the solid)", "what_changes": "the surface and its site", "about": "These values are gathered from the members' own records, and the series may have further members that aren't given here. A pair of members is compared in the methods that have both. The methods disagree on it if two put it in opposite orders, each by more than any stated margin, and it's otherwise too close to tell if one is within that margin. Signs are counted likewise. A percentage is null where the mean size is within the margin. Agreement between methods doesn't show that they're right.", "quantities": [{"quantity": "the adsorption energy, in eV", "methods_and_checks": [{"for": ["Ge(100)-(2×1), with one Br on each dimer atom; site 1; (*Ge)GeBr₃; bond to *Ge (a back bond)"], "about": "Plane-wave PAW DFT on slabs in VASP 6.6.1, with no zero-point terms. A learned potential proposed the structures, r²SCAN+rVV10 converged them, and any other method is a single point on those. Where 17 saddles from the same search were set against experiments, mostly for small molecules on silicon and metals, r²SCAN+rVV10's energy from the gas was off by 0.38 eV on average (70% of their mean size), and too low in 16. Against seven measured activation energies of eliminations from silanes, halodisilanes and germanes in the gas, r²SCAN+rVV10 with zero-point terms was off by 0.18 eV on average (8%), and missed our mark on the changes between like reactions (0.28 eV off, or about 100% of their mean size). On those molecules ωB97M-V (7%) and CCSD(T) (5%) met our marks. The highest step of one atom's removal didn't predict the measured activation energies of eight whole etches of Si and SiO₂, and missed our mark. Three of those, all by halogens or their atoms, had a stage for which no path to a stable product was found, and the other five were off by 0.8 eV on average (about 80%). These checks, and any counts of repeated searches, are from calculations in our DFT code, another code. The quickest 26 of 28 steps that were searched afresh in both codes had the same sort of outcome, though in one a search found only a part of the path. Their r²SCAN+rVV10 barriers and other energies differed by a mean 0.018 eV (under 2%), and by at most 0.05 eV but for two reaction energies (0.13 and 0.28 eV), whose searches probably found different products. The other 2 weren't compared. RPBE has no dispersion term, so can put a state that dispersion binds, as it does a large adsorbed molecule, far too high. The methods' agreement is therefore also counted without it."}, {"for": ["Si(100)-(2×1), with one Br on each dimer atom; site 1; (*Si)SiBr₃; bond to *Si (a back bond)"], "about": "Plane-wave PAW DFT on slabs in VASP 6.6.1, with no zero-point terms. A learned potential proposed the structures, r²SCAN+rVV10 converged them, and any other method is a single point on those. Where 17 saddles from the same search were set against experiments, mostly for small molecules on silicon and metals, r²SCAN+rVV10's energy from the gas was off by 0.38 eV on average (70% of their mean size), and too low in 16. Against seven measured activation energies of eliminations from silanes, halodisilanes and germanes in the gas, r²SCAN+rVV10 with zero-point terms was off by 0.18 eV on average (8%), and missed our mark on the changes between like reactions (0.28 eV off, or about 100% of their mean size). On those molecules ωB97M-V (7%) and CCSD(T) (5%) met our marks. The highest step of one atom's removal didn't predict the measured activation energies of eight whole etches of Si and SiO₂, and missed our mark. Three of those, all by halogens or their atoms, had a stage for which no path to a stable product was found, and the other five were off by 0.8 eV on average (about 80%). These checks, and any counts of repeated searches, are from calculations in our DFT code, another code. The quickest 26 of 28 steps that were searched afresh in both codes had the same sort of outcome, though in one a search found only a part of the path. Their r²SCAN+rVV10 barriers and other energies differed by a mean 0.018 eV (under 2%), and by at most 0.05 eV but for two reaction energies (0.13 and 0.28 eV), whose searches probably found different products. The other 2 weren't compared. RPBE has no dispersion term, so can put a state that dispersion binds, as it does a large adsorbed molecule, far too high. The methods' agreement is therefore also counted without it. A value “on a cluster” is a hybrid's on the slab, corrected to the named method on a cluster that is cut from it, and so isn't independent of that hybrid's."}], "members": [{"member": "Ge(100)-(2×1), with one Br on each dimer atom; site 1; (*Ge)GeBr₃; bond to *Ge (a back bond)", "note": "Its own record lists a doubt. Earlier steps left its group in a pit, and the value includes the relief of any strain there. Its layer is crowded, and the value includes that strain or its relief.", "r²SCAN+rVV10": -0.24, "HSE06-D3(BJ)": -0.21, "rev-vdW-DF2": -0.22, "RPBE": 0.0}, {"member": "Si(100)-(2×1), with one Br on each dimer atom; site 1; (*Si)SiBr₃; bond to *Si (a back bond)", "note": "Its own record lists a doubt. One of its states has no gap, and so no true spin state. Earlier steps left its group in a pit, and the value includes the relief of any strain there. Its layer is crowded, and the value includes that strain or its relief.", "r²SCAN+rVV10": -0.18, "HSE06-D3(BJ)": -0.17, "rev-vdW-DF2": -0.16, "RPBE": 0.02, "ωB97M-V on a cluster": -0.15}], "agreement": {"margin": 0.03, "all methods but RPBE and ωB97M-V on a cluster": {"on_each_member's_sign": {"agree": 2, "disagree": 0}, "on_each_pair's_order": {"agree": 1, "disagree": 0}}, "all methods": {"on_each_member's_sign": {"agree": 0, "disagree": 0, "too_close_to_tell": 2}, "on_each_pair's_order": {"agree": 0, "disagree": 0, "too_close_to_tell": 1}}, "HSE06-D3(BJ) against r²SCAN+rVV10": {"on_each_member's_sign": {"agree": 2, "disagree": 0}, "on_each_pair's_order": {"agree": 1, "disagree": 0}, "mean_difference": 0.02, "mean_absolute_difference_as_percent_of_the_mean_size": 9.5, "mean_absolute_difference_in_changes_between_members_as_percent_of_their_mean_size": 33.3}, "rev-vdW-DF2 against r²SCAN+rVV10": {"on_each_member's_sign": {"agree": 2, "disagree": 0}, "on_each_pair's_order": {"agree": 1, "disagree": 0}, "mean_difference": 0.02, "mean_absolute_difference_as_percent_of_the_mean_size": 9.5, "mean_absolute_difference_in_changes_between_members_as_percent_of_their_mean_size": 0.0}, "RPBE against r²SCAN+rVV10": {"on_each_member's_sign": {"agree": 0, "disagree": 0, "too_close_to_tell": 2}, "on_each_pair's_order": {"agree": 0, "disagree": 0, "too_close_to_tell": 1}, "mean_difference": 0.22, "mean_absolute_difference_as_percent_of_the_mean_size": 104.8, "mean_absolute_difference_in_changes_between_members_as_percent_of_their_mean_size": 66.7}}}, {"quantity": "the reaction energy, in eV", "methods_and_checks": [{"for": ["Ge(100)-(2×1), with one Br on each dimer atom; site 1; (*Ge)GeBr₃; bond to *Ge (a back bond)"], "about": "Plane-wave PAW DFT on slabs in VASP 6.6.1, with no zero-point terms. A learned potential proposed the structures, r²SCAN+rVV10 converged them, and any other method is a single point on those. Where 17 saddles from the same search were set against experiments, mostly for small molecules on silicon and metals, r²SCAN+rVV10's energy from the gas was off by 0.38 eV on average (70% of their mean size), and too low in 16. Against seven measured activation energies of eliminations from silanes, halodisilanes and germanes in the gas, r²SCAN+rVV10 with zero-point terms was off by 0.18 eV on average (8%), and missed our mark on the changes between like reactions (0.28 eV off, or about 100% of their mean size). On those molecules ωB97M-V (7%) and CCSD(T) (5%) met our marks. The highest step of one atom's removal didn't predict the measured activation energies of eight whole etches of Si and SiO₂, and missed our mark. Three of those, all by halogens or their atoms, had a stage for which no path to a stable product was found, and the other five were off by 0.8 eV on average (about 80%). These checks, and any counts of repeated searches, are from calculations in our DFT code, another code. The quickest 26 of 28 steps that were searched afresh in both codes had the same sort of outcome, though in one a search found only a part of the path. Their r²SCAN+rVV10 barriers and other energies differed by a mean 0.018 eV (under 2%), and by at most 0.05 eV but for two reaction energies (0.13 and 0.28 eV), whose searches probably found different products. The other 2 weren't compared. RPBE has no dispersion term, so can put a state that dispersion binds, as it does a large adsorbed molecule, far too high. The methods' agreement is therefore also counted without it."}, {"for": ["Si(100)-(2×1), with one Br on each dimer atom; site 1; (*Si)SiBr₃; bond to *Si (a back bond)"], "about": "Plane-wave PAW DFT on slabs in VASP 6.6.1, with no zero-point terms. A learned potential proposed the structures, r²SCAN+rVV10 converged them, and any other method is a single point on those. Where 17 saddles from the same search were set against experiments, mostly for small molecules on silicon and metals, r²SCAN+rVV10's energy from the gas was off by 0.38 eV on average (70% of their mean size), and too low in 16. Against seven measured activation energies of eliminations from silanes, halodisilanes and germanes in the gas, r²SCAN+rVV10 with zero-point terms was off by 0.18 eV on average (8%), and missed our mark on the changes between like reactions (0.28 eV off, or about 100% of their mean size). On those molecules ωB97M-V (7%) and CCSD(T) (5%) met our marks. The highest step of one atom's removal didn't predict the measured activation energies of eight whole etches of Si and SiO₂, and missed our mark. Three of those, all by halogens or their atoms, had a stage for which no path to a stable product was found, and the other five were off by 0.8 eV on average (about 80%). These checks, and any counts of repeated searches, are from calculations in our DFT code, another code. The quickest 26 of 28 steps that were searched afresh in both codes had the same sort of outcome, though in one a search found only a part of the path. Their r²SCAN+rVV10 barriers and other energies differed by a mean 0.018 eV (under 2%), and by at most 0.05 eV but for two reaction energies (0.13 and 0.28 eV), whose searches probably found different products. The other 2 weren't compared. RPBE has no dispersion term, so can put a state that dispersion binds, as it does a large adsorbed molecule, far too high. The methods' agreement is therefore also counted without it. A value “on a cluster” is a hybrid's on the slab, corrected to the named method on a cluster that is cut from it, and so isn't independent of that hybrid's."}], "members": [{"member": "Ge(100)-(2×1), with one Br on each dimer atom; site 1; (*Ge)GeBr₃; bond to *Ge (a back bond)", "note": "Its own record lists a doubt. Earlier steps left its group in a pit, and the value includes the relief of any strain there. Its layer is crowded, and the value includes that strain or its relief.", "r²SCAN+rVV10": -1.83, "HSE06-D3(BJ)": -1.38, "rev-vdW-DF2": -1.33, "RPBE": -3.45}, {"member": "Si(100)-(2×1), with one Br on each dimer atom; site 1; (*Si)SiBr₃; bond to *Si (a back bond)", "note": "Its own record lists a doubt. One of its states has no gap, and so no true spin state. Earlier steps left its group in a pit, and the value includes the relief of any strain there. Its layer is crowded, and the value includes that strain or its relief.", "r²SCAN+rVV10": -4.19, "HSE06-D3(BJ)": -3.48, "rev-vdW-DF2": -3.57, "RPBE": -5.71, "ωB97M-V on a cluster": -3.82}], "agreement": {"margin": 0.03, "all methods but RPBE and ωB97M-V on a cluster": {"on_each_member's_sign": {"agree": 2, "disagree": 0}, "on_each_pair's_order": {"agree": 1, "disagree": 0}}, "all methods": {"on_each_member's_sign": {"agree": 2, "disagree": 0}, "on_each_pair's_order": {"agree": 1, "disagree": 0}}, "HSE06-D3(BJ) against r²SCAN+rVV10": {"on_each_member's_sign": {"agree": 2, "disagree": 0}, "on_each_pair's_order": {"agree": 1, "disagree": 0}, "mean_difference": 0.58, "mean_absolute_difference_as_percent_of_the_mean_size": 19.3, "mean_absolute_difference_in_changes_between_members_as_percent_of_their_mean_size": 11.0}, "rev-vdW-DF2 against r²SCAN+rVV10": {"on_each_member's_sign": {"agree": 2, "disagree": 0}, "on_each_pair's_order": {"agree": 1, "disagree": 0}, "mean_difference": 0.56, "mean_absolute_difference_as_percent_of_the_mean_size": 18.6, "mean_absolute_difference_in_changes_between_members_as_percent_of_their_mean_size": 5.1}, "RPBE against r²SCAN+rVV10": {"on_each_member's_sign": {"agree": 2, "disagree": 0}, "on_each_pair's_order": {"agree": 1, "disagree": 0}, "mean_difference": -1.57, "mean_absolute_difference_as_percent_of_the_mean_size": 52.2, "mean_absolute_difference_in_changes_between_members_as_percent_of_their_mean_size": 4.2}}}]}